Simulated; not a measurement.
{"formula": "Ca7CuPt2O12", "space_group": "C2", "property": "lattice thermal conductivity", "of": {"temperature_K": 300}, "method": {"name": "the phonons' Boltzmann equation with three-phonon, four-phonon and isotope scattering but none by spins, and wave-like tunnelling between branches, on forces from r²SCAN", "program": "The DFT code, phono3py 4.13 and FourPhonon 1.3, with our own scripts for the force constants", "known_error": "In our test of r²SCAN near 300 K on 44 crystals that are bonded in three dimensions, it lay typically 13% above single crystals' measured values and 50% above polycrystals', and one in ten was off by a factor of 2. None of those was a metal or a magnet, or held hydrogen."}, "notes": ["The conductivity is a mean over directions, for the perfect lattice as it is at 0 K, whether or not that survives to this temperature.", "The force constants were fitted to the forces in 142 randomly displaced supercells, with Born charges found by perturbation theory with PBEsol+U, on the crystal as relaxed in that, with a U of 7 eV on Cu.", "The forces are those of the ferromagnetic state that was calculated, at 0 K. Heat that the spins carry is left out, and so is their scattering of phonons. That scattering would lower the lattice's part, above all where the spins are disordered. In our test at 300 K, MnF₂, MnO and MnTe, and NiO and Fe₂O₃ with a U, came out at 0.7 to 1.4 times their measured conductivities, but Cr₂O₃ at 3.4 times.", "The strongest bonds set the cubic forces' share, which says little of a loosely held atom.", "The carriers' medians are weighted by the heat that each mode carries, and that of the free path needn't be the product of the other two. These medians follow whichever modes still carry the heat, so more scattering can raise them.", "Branches are counted from the lowest at each wavevector.", "The phonons' mesh has 250 wavevectors, and a listed mode's share of the heat is that of all its equivalent wavevectors together. The modes nearest Γ also stand for the longer waves that the mesh misses, so their shares, and those of the lowest frequencies, depend on the mesh.", "Tunnelling between branches is in the conductivity, and is left out of the shares of the heat and of the medians.", "The grains' walls are taken to scatter every phonon. The values by axis within one grain have the bulk crystal's tunnelling.", "An element's sites are numbered in the order in which the structure lists them.", "The heat capacity and the diffusivity too are the vibrations' alone.", "Wavevectors q are in the reciprocal axes of the conventional cell.", "The values leave out spin–orbit coupling.", "The remaining notes are on the crystal's structure and ground state.", "r²SCAN binds monovalent Cu in oxides too weakly against divalent Cu and the metal, by about 0.1 eV for each Cu atom in our test against measurement. So it makes Cu₂O unstable against CuO and Cu, though the real one is stable.", "r²SCAN can choose the wrong magnetic order, or give one to a crystal that really has none."], "caution": "The crystal's structure or ground state is in some doubt; see the notes after the results.", "structure": {"cell": {"a": 9.145, "b": 9.311, "c": 6.487, "beta": 91.1}, "sites": [["Ca", "2a", 0, 0, 0], ["Ca", "2a", 0, 0.3582, 0], ["Ca", "2b", 0, 0.2104, 0.5], ["Ca", "4c", 0.1808, 0.6836, 0.1341], ["Ca", "4c", 0.1867, 0.5415, 0.6322], ["Cu", "2b", 0, 0.8036, 0.5], ["Pt", "4c", 0.246, 0.8693, 0.75], ["O", "4c", 0.0641, 0.4741, 0.3034], ["O", "4c", 0.0557, 0.7645, 0.793], ["O", "4c", 0.1359, 0.0518, 0.6868], ["O", "4c", 0.1372, 0.1878, 0.1822], ["O", "4c", 0.2131, 0.8038, 0.456], ["O", "4c", 0.2375, 0.4274, 0.9505]], "relaxed_in": "r²SCAN", "starting_structure": "a measured one from the Crystallography Open Database"}, "values": {"conductivity_W_per_m_K": 2.9, "conductivity_by_axis_W_per_m_K": {"a": 3.2, "b": 2.3, "c": 3.2}, "principal_conductivities_W_per_m_K": [2.3, 2.5, 3.9], "isotopically_pure_conductivity_W_per_m_K": 2.9, "conductivity_in_100_nm_grains_W_per_m_K": 2.4, "conductivity_by_axis_within_one_100_nm_grain_W_per_m_K": {"a": 2.6, "b": 1.9, "c": 2.7}, "frequency_below_which_heat_is_carried_in_100_nm_grains_cm-1": {"50%": 70, "90%": 221}, "percent_of_heat_by_the_lowest_three_branches_in_100_nm_grains": 73, "lattice_thermal_diffusivity_mm2_per_s": 1.1, "isochoric_heat_capacity_MJ_per_m3_K": 2.67, "heat_carriers": {"median_free_path_nm": 22, "median_speed_km_per_s": 3.1, "median_lifetime_ps": 5.5, "percent_of_heat_capacity_that_carries_half_the_heat": 0.57}, "frequency_below_which_heat_is_carried_cm-1": {"50%": 62, "90%": 169}, "percent_of_heat_by_frequency_cm-1": {"0 to 50": 39, "50 to 100": 41, "100 to 150": 8, "150 to 200": 3, "200 to 250": 3, "250 to 300": 1, "over 300": 5}, "percent_of_heat_by_branch": {"1": 23, "2": 29, "3": 28, "4": 4, "5": 2, "6": 1, "7 to 66": 14}, "modes_that_carry_the_most_heat": [{"branch": 3, "at": "q = (1/5, 0, 0)", "equivalent_wavevectors": 2, "frequency_cm-1": 43, "speed_km_per_s": 6.0, "lifetime_ps": 17, "percent_of_heat": 4.7}, {"branch": 3, "at": "q = (0, 1/5, 0)", "equivalent_wavevectors": 2, "frequency_cm-1": 39, "speed_km_per_s": 5.3, "lifetime_ps": 15, "percent_of_heat": 3.2}, {"branch": 3, "at": "q = (1/5, 1/5, 0)", "equivalent_wavevectors": 4, "frequency_cm-1": 59, "speed_km_per_s": 5.3, "lifetime_ps": 8.0, "percent_of_heat": 3.2}, {"branch": 2, "at": "q = (0, 0, 1/5)", "equivalent_wavevectors": 2, "frequency_cm-1": 35, "speed_km_per_s": 3.5, "lifetime_ps": 18, "percent_of_heat": 2.7}, {"branch": 3, "at": "q = (0, 1/5, 1/5)", "equivalent_wavevectors": 4, "frequency_cm-1": 71, "speed_km_per_s": 5.2, "lifetime_ps": 5.5, "percent_of_heat": 2.6}, {"branch": 2, "at": "q = (1/5, 1/5, 0)", "equivalent_wavevectors": 4, "frequency_cm-1": 33, "speed_km_per_s": 3.2, "lifetime_ps": 17, "percent_of_heat": 2.6}, {"branch": 3, "at": "q = (0, 0, 1/5)", "equivalent_wavevectors": 2, "frequency_cm-1": 63, "speed_km_per_s": 5.6, "lifetime_ps": 6.7, "percent_of_heat": 2.6}, {"branch": 2, "at": "q = (1/5, 0, 0)", "equivalent_wavevectors": 2, "frequency_cm-1": 25, "speed_km_per_s": 3.3, "lifetime_ps": 27, "percent_of_heat": 2.4}], "heat_capacity_weighted_anharmonic_linewidth_percent_of_frequency": 2.6, "cubic_forces_at_classical_thermal_displacements_percent_of_harmonic": 16, "four_phonon_percent_of_heat_carrying_phonons_scattering": 8, "tunnelling_percent_of_conductivity": 20}, "ground_state": {"method": "r²SCAN", "program": "dft", "energy_above_hull_meV_per_atom": 15, "magnetic_order": "ferromagnetic", "kind_of_order_is_decided_in_this_method": false}, "notes_on_the_results": {"notes": ["The direction of the lowest principal value lies along b.", "The conductivity would be 8% higher without four-phonon scattering, and unchanged in the relaxation-time approximation.", "Our own correction for the longest sound waves, which phono3py's mesh samples poorly, gives 15% of the conductivity.", "Tunnelling isn't calculated again for the mean values without four-phonon scattering, with one isotope of each element and in grains, but is held at 0.58 W/(m K).", "By the fitted force constants, the lowest optical mode at Γ is 104 cm⁻¹, with 36% of its kinetic energy on Ca (13% on Ca3), 26% on O, 20% on Cu and 18% on Pt; and the lowest mode of the waves that double the cell, at q = (1/2, 1/2, 0), is 62 cm⁻¹, with 36% of its kinetic energy on Pt, 27% on O, 19% on Cu and 18% on Ca.", "A separate calculation of its harmonic spectrum, by frozen waves, found no imaginary mode at its own wavevectors.", "The remaining notes are on the crystal's structure and ground state.", "The magnetic order is undecided, since the lowest states are too close to rank with confidence.", "The gap depends on the order: in r²SCAN and on the same k-points, another state, with opposed spins and no net moment, has a gap that is 0.10 eV wider.", "Without a U, the gap in r²SCAN of a compound with moments on an open d shell can be several times too narrow."]}, "run_times": {"this_property": ["Drawing of randomly displaced supercells: 5 s on 4 vCPUs (Intel Xeon).", "r²SCAN single point, 146 runs (spin-polarised): from 24 s (66 atoms, 2×2×2 k-mesh) to 2.2 min (88 atoms, 6 k-points) on 16 vCPUs, summing to 2.3 h.", "PBEsol+U single point, 4 runs (22 atoms, spin-polarised): from 15 s (16 k-points, light settings) to 31 s (32 k-points) on 4 vCPUs (AMD EPYC), summing to 91 s.", "PBEsol+U single point (22 atoms, 128 k-points, spin-polarised): 52 s on 16 vCPUs (AMD EPYC).", "PBEsol+U search for the lowest filling of the orbitals, 2 runs (22 atoms, 12 k-points, spin-polarised, light settings): 15 to 18 s each on 4 vCPUs (AMD EPYC).", "PBEsol+U relaxation (22 atoms, 80 k-points, spin-polarised, 5 steps): 43 s on 16 vCPUs (AMD EPYC).", "PBEsol+U single point with band energies, 2 runs (22 atoms, 128 k-points, spin-polarised): 36 s (bands at 13 k-points) and 1.9 min (bands at 140 k-points) on 16 vCPUs (AMD EPYC).", "PBEsol+U DFPT permittivity and Born charges with their ground state (22 atoms, 128 k-points, 128-point k-mesh for the field's response in a reduced basis, spin-polarised): 8.0 min on 16 vCPUs (AMD EPYC).", "phono3py and FourPhonon, phonon Boltzmann transport with three-phonon scattering and randomly sampled four-phonon processes, after a fit of force constants to given forces (22 atoms, 250 three-phonon q-points): 13 min on 16 vCPUs (Intel Xeon).", "Together these used 43 vCPU-hours."]}}